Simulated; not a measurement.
{"formula": "CrCo3", "space_group": "Pmmn", "property": "magnetocrystalline anisotropy and orbital moments", "method": {"name": "r²SCAN with spin–orbit coupling, in the projected form, by second variation, summed by tetrahedra, without the spins' canting", "program": "dft", "known_error": "On 20 ferromagnetic metals in our tests, given their measured structures and orders, it had the measured easy direction for 16 and the anisotropy constant within a factor of two for 10, but another order can reverse its sign. r²SCAN has no unique form for spins that can tilt. On 60 random magnets with small cells, in the DFT code but with smearing, older PAW data and coarser k-meshes, the spin–orbit part in its multicollinear form, which we trust less, differed from the projected form's by a median of 21%, and had the other sign for 6."}, "notes": ["Spin–orbit coupling is added to the collinear state by second variation. In r²SCAN the spin moments within atomic spheres are Cr −2.67, Co1 1.57, Co2 1.62 μB. The magnetic atoms are taken to be those of Cr, Co1 and Co2.", "The anisotropy is for 0 K, and includes the dipolar energy. We haven't tested the orbital moments against measurements.", "The remaining notes are on the crystal's structure and ground state.", "r²SCAN puts the magnetic metals Cr, Fe and Co too low in energy beside many of their compounds, so one that has been made can seem unstable, most of all where that element is among its competing phases.", "r²SCAN can give a metal moments that are too large, or that the real one lacks, and can choose the wrong order."], "caution": "Some of these results are doubtful; see the notes after them.", "values": {"anisotropy_constant_MJ_per_m3": 0.083, "anisotropy_energy_meV_per_magnetic_atom": 0.0057, "easy_axis": "c", "hard_axis": "b", "direction_is_clear_of_the_k_point_error": false, "spin_magnetisation_T": 0.42, "orbital_moments_μB": {"spins along c": {"Cr": 0.0, "Co1": 0.067, "Co2": 0.073}, "spins along a": {"Cr": -0.004, "Co1": 0.073, "Co2": 0.071}}}, "structure": {"origin_choice": 2, "cell": {"a": 4.038, "b": 5.003, "c": 4.392}, "sites": [["Cr", "2a", 0.25, 0.25, 0.1604], ["Co", "2b", 0.25, 0.75, 0.1795], ["Co", "4e", 0.25, 0.0015, 0.6609]], "relaxed_in": "r²SCAN", "starting_structure": "a calculated one from the Alexandria database"}, "ground_state": {"method": "r²SCAN", "program": "dft", "energy_above_hull_meV_per_atom": 157, "magnetic_order": "ferrimagnetic"}, "notes_on_the_results": {"notes": ["In the calculated order, spins are parallel out to 2.49 Å, and opposed in all of the Co2–Cr pairs at 2.51 Å and in all of the Co1–Cr pairs at 2.51 Å. An element's sites are numbered as they come in the structure. The real crystal's pattern can be another.", "The easiest direction comes out as c. Spins along a cost 0.0057 meV per magnetic atom more, and along b, the hardest, 0.0365. The barrier between the first two is K = 0.083 MJ/m³, to within about 0.046 from the k-points and how they are summed. K is too near its error, so which direction is easier isn't settled.", "In meV per magnetic atom, the energy along a less that along c is made of +0.0066 from spin–orbit coupling in second variation with smearing, +0.0063 from removing the smearing and −0.0072 from the dipolar fields between the atoms (without a sample's shape). Half the change in each element's spin–orbit energy is Cr −0.0134, Co +0.0203. That splits what two elements cause together equally between them, and would add up to the first part if second order were exact. The shares leave out what removing the smearing adds, so they are at best a rough guide to which element causes the anisotropy.", "Orbital moments are means over a site's atoms, projected on orthogonalised (Löwdin) atomic orbitals, in second variation, and positive where parallel to the atom's spin.", "The anisotropy field 2|K|/M would be 0.50 T and the hardness 0.78, but no field, magnetic hardness or energy product is given as a value, since K's sign isn't settled.", "The elements' parts nearly cancel, so second variation may be far off a self-consistent result.", "The dipolar part is summed over the spin density of the run without spin–orbit coupling. It leaves out each atom's field on itself, taking an atom to be all the points that lie nearest to it. With touching spheres as the atoms, it would be −0.0071 meV per magnetic atom, in place of −0.0072.", "In its projected form, r²SCAN sees the spin density only along the direction that is being tested, so a tilt of the spins away from that direction has no exchange field. Symmetry lets the spins cant when they lie along some of these directions. The projected form leaves out the energy of that canting, which can exceed the whole anisotropy, and reverse its sign.", "The finest k-mesh has 4,000 points. The directions' energies are summed on it by tetrahedra, which have no smearing but converge more slowly with the k-mesh. The density, the spin and orbital moments and the elements' shares have a Gaussian smearing of 0.1 eV. The PAW data and the cutoff, of 561 eV, are the defaults of the DFT code.", "The remaining notes are on the crystal's structure and ground state.", "Another structure of this formula, one from the Materials Project in space group P6_3/mmc, lies 17 meV per atom below the crystal."]}, "run_times": {"this_property": ["r²SCAN single point (8 atoms, 500 k-points, spin-polarised): 35 s on 4 vCPUs (Intel Xeon).", "NumPy and SciPy, dipolar sum over the spin density: 4 s on 4 vCPUs (Intel Xeon).", "r²SCAN single point with force-theorem magnetic anisotropy, continued from the converged state (8 atoms, 500 k-points, 4,000-point k-mesh for the non-self-consistent bands, spin-polarised): 4.9 min on 4 vCPUs (Intel Xeon).", "Together these used 22 vCPU-minutes."]}}